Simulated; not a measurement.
{"series": "H₂ splitting across the bonds of amorphous Al₂SiO₅", "what_changes": "the bond", "about": "These values are gathered from the members' own records, and the series may have further members that aren't given here. A pair of members is compared in the methods that have both. The methods disagree on it if two put it in opposite orders, each by more than any stated margin, and it's otherwise too close to tell if one is within that margin. Signs are counted likewise. A percentage is null where the mean size is within the margin. Agreement between methods doesn't show that they're right.", "quantities": [{"quantity": "the lowest top over the free gas, in eV", "methods_and_checks": ["Plane-wave PAW DFT in VASP 6.6.1, at Γ, in periodic amorphous cells with no surface, which a learned potential quenched or annealed and DFT relaxed. The learned potential PET-MAD searched the bonds, and r²SCAN+rVV10 repeated a few. The other methods are single points at its structures. A molecule H–Y splits across a bond M–X, to give M–Y and X–H. It reacts, with no second one to help it, and energies have no zero-point term. A top is a path's highest saddle, and its barrier counts from the lowest minimum found before it, inside the film. A lowest value is among the few bonds that DFT repeated, and a typical one is a mean over about three near the potential's median. Energies over the free gas include the strain of making room in a cell of fixed volume, which a surface would spare, and which can outweigh the bonds' own energies in a dense film or for a large molecule. At a metal, Y usually ends among several cations, of which M is only one and needn't be the nearest, so a film's different bonds can give much the same products. In a silicate X may have no second Si, so that the reaction there cuts no bridge between two Si. These reactions missed our thin check against measurements: the lowest energies of reaction were about 1.1 eV (530%) too low, the measured ones lay between our lowest and typical ones, and one of three orders was wrong. In small molecules all four functionals put such tops about 0.2 eV (15%) under CCSD(T)'s, so their agreement doesn't bound the error. A typical value is also unsure by about 0.2 eV (11 to 27%), from the choice of bonds. In films with a metal, a harder search moved values by up to 0.4 eV (about half their size), and a large molecule's typical ones by far more."], "members": [{"member": "Al–O", "r²SCAN+rVV10": 0.65, "r²SCAN": 0.74, "rev-vdW-DF2": 0.79, "PBE0-D3(BJ)": 0.58}, {"member": "Si–O", "note": "M and X stay bonded.", "r²SCAN+rVV10": 1.42, "r²SCAN": 1.58, "rev-vdW-DF2": 1.26, "PBE0-D3(BJ)": 1.42}], "agreement": {"margin": 0.1, "all methods": {"on_each_member's_sign": {"agree": 2, "disagree": 0}, "on_each_pair's_order": {"agree": 1, "disagree": 0}}, "r²SCAN against r²SCAN+rVV10": {"on_each_member's_sign": {"agree": 2, "disagree": 0}, "on_each_pair's_order": {"agree": 1, "disagree": 0}, "mean_difference": 0.125, "mean_absolute_difference_as_percent_of_the_mean_size": 12.1, "mean_absolute_difference_in_changes_between_members_as_percent_of_their_mean_size": 9.1}, "rev-vdW-DF2 against r²SCAN+rVV10": {"on_each_member's_sign": {"agree": 2, "disagree": 0}, "on_each_pair's_order": {"agree": 1, "disagree": 0}, "mean_difference": -0.01, "mean_absolute_difference_as_percent_of_the_mean_size": 14.5, "mean_absolute_difference_in_changes_between_members_as_percent_of_their_mean_size": 39.0}, "PBE0-D3(BJ) against r²SCAN+rVV10": {"on_each_member's_sign": {"agree": 2, "disagree": 0}, "on_each_pair's_order": {"agree": 1, "disagree": 0}, "mean_difference": -0.035, "mean_absolute_difference_as_percent_of_the_mean_size": 3.4, "mean_absolute_difference_in_changes_between_members_as_percent_of_their_mean_size": 9.1}}}, {"quantity": "the barrier at the bond with the lowest top, in eV", "methods_and_checks": ["Plane-wave PAW DFT in VASP 6.6.1, at Γ, in periodic amorphous cells with no surface, which a learned potential quenched or annealed and DFT relaxed. The learned potential PET-MAD searched the bonds, and r²SCAN+rVV10 repeated a few. The other methods are single points at its structures. A molecule H–Y splits across a bond M–X, to give M–Y and X–H. It reacts, with no second one to help it, and energies have no zero-point term. A top is a path's highest saddle, and its barrier counts from the lowest minimum found before it, inside the film. A lowest value is among the few bonds that DFT repeated, and a typical one is a mean over about three near the potential's median. Energies over the free gas include the strain of making room in a cell of fixed volume, which a surface would spare, and which can outweigh the bonds' own energies in a dense film or for a large molecule. At a metal, Y usually ends among several cations, of which M is only one and needn't be the nearest, so a film's different bonds can give much the same products. In a silicate X may have no second Si, so that the reaction there cuts no bridge between two Si. These reactions missed our thin check against measurements: the lowest energies of reaction were about 1.1 eV (530%) too low, the measured ones lay between our lowest and typical ones, and one of three orders was wrong. In small molecules all four functionals put such tops about 0.2 eV (15%) under CCSD(T)'s, so their agreement doesn't bound the error. A typical value is also unsure by about 0.2 eV (11 to 27%), from the choice of bonds. In films with a metal, a harder search moved values by up to 0.4 eV (about half their size), and a large molecule's typical ones by far more."], "members": [{"member": "Al–O", "r²SCAN+rVV10": 0.84, "r²SCAN": 0.83, "rev-vdW-DF2": 0.96, "PBE0-D3(BJ)": 0.8}, {"member": "Si–O", "note": "M and X stay bonded.", "r²SCAN+rVV10": 1.34, "r²SCAN": 1.38, "rev-vdW-DF2": 1.14, "PBE0-D3(BJ)": 1.37}], "agreement": {"margin": 0.1, "all methods": {"on_each_member's_sign": {"agree": 2, "disagree": 0}, "on_each_pair's_order": {"agree": 1, "disagree": 0}}, "r²SCAN against r²SCAN+rVV10": {"on_each_member's_sign": {"agree": 2, "disagree": 0}, "on_each_pair's_order": {"agree": 1, "disagree": 0}, "mean_difference": 0.015, "mean_absolute_difference_as_percent_of_the_mean_size": 2.3, "mean_absolute_difference_in_changes_between_members_as_percent_of_their_mean_size": 10.0}, "rev-vdW-DF2 against r²SCAN+rVV10": {"on_each_member's_sign": {"agree": 2, "disagree": 0}, "on_each_pair's_order": {"agree": 1, "disagree": 0}, "mean_difference": -0.04, "mean_absolute_difference_as_percent_of_the_mean_size": 14.7, "mean_absolute_difference_in_changes_between_members_as_percent_of_their_mean_size": 64.0}, "PBE0-D3(BJ) against r²SCAN+rVV10": {"on_each_member's_sign": {"agree": 2, "disagree": 0}, "on_each_pair's_order": {"agree": 1, "disagree": 0}, "mean_difference": -0.005, "mean_absolute_difference_as_percent_of_the_mean_size": 3.2, "mean_absolute_difference_in_changes_between_members_as_percent_of_their_mean_size": 14.0}}}, {"quantity": "the lowest energy of reaction, in eV", "methods_and_checks": ["Plane-wave PAW DFT in VASP 6.6.1, at Γ, in periodic amorphous cells with no surface, which a learned potential quenched or annealed and DFT relaxed. The learned potential PET-MAD searched the bonds, and r²SCAN+rVV10 repeated a few. The other methods are single points at its structures. A molecule H–Y splits across a bond M–X, to give M–Y and X–H. It reacts, with no second one to help it, and energies have no zero-point term. A top is a path's highest saddle, and its barrier counts from the lowest minimum found before it, inside the film. A lowest value is among the few bonds that DFT repeated, and a typical one is a mean over about three near the potential's median. Energies over the free gas include the strain of making room in a cell of fixed volume, which a surface would spare, and which can outweigh the bonds' own energies in a dense film or for a large molecule. At a metal, Y usually ends among several cations, of which M is only one and needn't be the nearest, so a film's different bonds can give much the same products. In a silicate X may have no second Si, so that the reaction there cuts no bridge between two Si. These reactions missed our thin check against measurements: the lowest energies of reaction were about 1.1 eV (530%) too low, the measured ones lay between our lowest and typical ones, and one of three orders was wrong. In small molecules all four functionals put such tops about 0.2 eV (15%) under CCSD(T)'s, so their agreement doesn't bound the error. A typical value is also unsure by about 0.2 eV (11 to 27%), from the choice of bonds. In films with a metal, a harder search moved values by up to 0.4 eV (about half their size), and a large molecule's typical ones by far more."], "members": [{"member": "Al–O", "note": "M and X stay bonded.", "r²SCAN+rVV10": 0.26, "r²SCAN": 0.37, "rev-vdW-DF2": 0.34, "PBE0-D3(BJ)": 0.16}, {"member": "Si–O", "r²SCAN+rVV10": 0.47, "r²SCAN": 0.56, "rev-vdW-DF2": 0.61, "PBE0-D3(BJ)": 0.31}], "agreement": {"margin": 0.1, "all methods": {"on_each_member's_sign": {"agree": 2, "disagree": 0}, "on_each_pair's_order": {"agree": 1, "disagree": 0}}, "r²SCAN against r²SCAN+rVV10": {"on_each_member's_sign": {"agree": 2, "disagree": 0}, "on_each_pair's_order": {"agree": 1, "disagree": 0}, "mean_difference": 0.1, "mean_absolute_difference_as_percent_of_the_mean_size": 27.4, "mean_absolute_difference_in_changes_between_members_as_percent_of_their_mean_size": 9.5}, "rev-vdW-DF2 against r²SCAN+rVV10": {"on_each_member's_sign": {"agree": 2, "disagree": 0}, "on_each_pair's_order": {"agree": 1, "disagree": 0}, "mean_difference": 0.11, "mean_absolute_difference_as_percent_of_the_mean_size": 30.1, "mean_absolute_difference_in_changes_between_members_as_percent_of_their_mean_size": 28.6}, "PBE0-D3(BJ) against r²SCAN+rVV10": {"on_each_member's_sign": {"agree": 2, "disagree": 0}, "on_each_pair's_order": {"agree": 1, "disagree": 0}, "mean_difference": -0.13, "mean_absolute_difference_as_percent_of_the_mean_size": 35.6, "mean_absolute_difference_in_changes_between_members_as_percent_of_their_mean_size": 28.6}}}, {"quantity": "a typical top over the free gas, in eV", "methods_and_checks": ["Plane-wave PAW DFT in VASP 6.6.1, at Γ, in periodic amorphous cells with no surface, which a learned potential quenched or annealed and DFT relaxed. The learned potential PET-MAD searched the bonds, and r²SCAN+rVV10 repeated a few. The other methods are single points at its structures. A molecule H–Y splits across a bond M–X, to give M–Y and X–H. It reacts, with no second one to help it, and energies have no zero-point term. A top is a path's highest saddle, and its barrier counts from the lowest minimum found before it, inside the film. A lowest value is among the few bonds that DFT repeated, and a typical one is a mean over about three near the potential's median. Energies over the free gas include the strain of making room in a cell of fixed volume, which a surface would spare, and which can outweigh the bonds' own energies in a dense film or for a large molecule. At a metal, Y usually ends among several cations, of which M is only one and needn't be the nearest, so a film's different bonds can give much the same products. In a silicate X may have no second Si, so that the reaction there cuts no bridge between two Si. These reactions missed our thin check against measurements: the lowest energies of reaction were about 1.1 eV (530%) too low, the measured ones lay between our lowest and typical ones, and one of three orders was wrong. In small molecules all four functionals put such tops about 0.2 eV (15%) under CCSD(T)'s, so their agreement doesn't bound the error. A typical value is also unsure by about 0.2 eV (11 to 27%), from the choice of bonds. In films with a metal, a harder search moved values by up to 0.4 eV (about half their size), and a large molecule's typical ones by far more."], "members": [{"member": "Al–O", "note": "It's over 3 bonds. The potential found a path of this reaction's own at only 14 of 24 random bonds. M and X stay bonded at 2 of them. A doubt at one of them: The path's own end is only 0.13 eV under its top, so the way on to the products' lowest form may pass higher. A doubt at one of them: The path's own end is only 0.04 eV under its top, so the way on to the products' lowest form may pass higher.", "r²SCAN+rVV10": 2.62, "r²SCAN": 2.74, "rev-vdW-DF2": 2.62, "PBE0-D3(BJ)": 2.51}, {"member": "Si–O", "note": "It's over 3 bonds. M and X stay bonded at 1 of them.", "r²SCAN+rVV10": 2.71, "r²SCAN": 2.81, "rev-vdW-DF2": 2.7, "PBE0-D3(BJ)": 2.62}], "agreement": {"margin": 0.1, "all methods": {"on_each_member's_sign": {"agree": 2, "disagree": 0}, "on_each_pair's_order": {"agree": 0, "disagree": 0, "too_close_to_tell": 1}}, "r²SCAN against r²SCAN+rVV10": {"on_each_member's_sign": {"agree": 2, "disagree": 0}, "on_each_pair's_order": {"agree": 0, "disagree": 0, "too_close_to_tell": 1}, "mean_difference": 0.11, "mean_absolute_difference_as_percent_of_the_mean_size": 4.1, "mean_absolute_difference_in_changes_between_members_as_percent_of_their_mean_size": null}, "rev-vdW-DF2 against r²SCAN+rVV10": {"on_each_member's_sign": {"agree": 2, "disagree": 0}, "on_each_pair's_order": {"agree": 0, "disagree": 0, "too_close_to_tell": 1}, "mean_difference": -0.005, "mean_absolute_difference_as_percent_of_the_mean_size": 0.2, "mean_absolute_difference_in_changes_between_members_as_percent_of_their_mean_size": null}, "PBE0-D3(BJ) against r²SCAN+rVV10": {"on_each_member's_sign": {"agree": 2, "disagree": 0}, "on_each_pair's_order": {"agree": 0, "disagree": 0, "too_close_to_tell": 1}, "mean_difference": -0.1, "mean_absolute_difference_as_percent_of_the_mean_size": 3.8, "mean_absolute_difference_in_changes_between_members_as_percent_of_their_mean_size": null}}}, {"quantity": "a typical energy of reaction, in eV", "methods_and_checks": ["Plane-wave PAW DFT in VASP 6.6.1, at Γ, in periodic amorphous cells with no surface, which a learned potential quenched or annealed and DFT relaxed. The learned potential PET-MAD searched the bonds, and r²SCAN+rVV10 repeated a few. The other methods are single points at its structures. A molecule H–Y splits across a bond M–X, to give M–Y and X–H. It reacts, with no second one to help it, and energies have no zero-point term. A top is a path's highest saddle, and its barrier counts from the lowest minimum found before it, inside the film. A lowest value is among the few bonds that DFT repeated, and a typical one is a mean over about three near the potential's median. Energies over the free gas include the strain of making room in a cell of fixed volume, which a surface would spare, and which can outweigh the bonds' own energies in a dense film or for a large molecule. At a metal, Y usually ends among several cations, of which M is only one and needn't be the nearest, so a film's different bonds can give much the same products. In a silicate X may have no second Si, so that the reaction there cuts no bridge between two Si. These reactions missed our thin check against measurements: the lowest energies of reaction were about 1.1 eV (530%) too low, the measured ones lay between our lowest and typical ones, and one of three orders was wrong. In small molecules all four functionals put such tops about 0.2 eV (15%) under CCSD(T)'s, so their agreement doesn't bound the error. A typical value is also unsure by about 0.2 eV (11 to 27%), from the choice of bonds. In films with a metal, a harder search moved values by up to 0.4 eV (about half their size), and a large molecule's typical ones by far more."], "members": [{"member": "Al–O", "note": "It's over 3 bonds. The potential found a path of this reaction's own at only 14 of 24 random bonds. M and X stay bonded at 2 of them.", "r²SCAN+rVV10": 2.17, "r²SCAN": 2.29, "rev-vdW-DF2": 2.16, "PBE0-D3(BJ)": 2.05}, {"member": "Si–O", "note": "It's over 3 bonds. M and X stay bonded at 1 of them.", "r²SCAN+rVV10": 1.53, "r²SCAN": 1.66, "rev-vdW-DF2": 1.44, "PBE0-D3(BJ)": 1.43}], "agreement": {"margin": 0.1, "all methods": {"on_each_member's_sign": {"agree": 2, "disagree": 0}, "on_each_pair's_order": {"agree": 1, "disagree": 0}}, "r²SCAN against r²SCAN+rVV10": {"on_each_member's_sign": {"agree": 2, "disagree": 0}, "on_each_pair's_order": {"agree": 1, "disagree": 0}, "mean_difference": 0.125, "mean_absolute_difference_as_percent_of_the_mean_size": 6.8, "mean_absolute_difference_in_changes_between_members_as_percent_of_their_mean_size": 1.6}, "rev-vdW-DF2 against r²SCAN+rVV10": {"on_each_member's_sign": {"agree": 2, "disagree": 0}, "on_each_pair's_order": {"agree": 1, "disagree": 0}, "mean_difference": -0.05, "mean_absolute_difference_as_percent_of_the_mean_size": 2.7, "mean_absolute_difference_in_changes_between_members_as_percent_of_their_mean_size": 12.5}, "PBE0-D3(BJ) against r²SCAN+rVV10": {"on_each_member's_sign": {"agree": 2, "disagree": 0}, "on_each_pair's_order": {"agree": 1, "disagree": 0}, "mean_difference": -0.11, "mean_absolute_difference_as_percent_of_the_mean_size": 5.9, "mean_absolute_difference_in_changes_between_members_as_percent_of_their_mean_size": 3.1}}}]}